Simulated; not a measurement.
{"formula": "K2TeOF4", "space_group": "Cmcm", "property": "large polarons", "method": {"name": "r²SCAN, by Fröhlich's model and Feynman's solution of it, from the band masses, the Born charges and the vibrations at Γ", "program": "dft", "known_error": "In our tests on six simple semiconductors and halides, the electrons' coupling lay within 20% of the value that follows from measurements in five (listed by Devreese, arXiv:cond-mat/0004497) and was half of it in CuCl (whose measured phonon we took from memory), and holes, edges of d or f bands and compounds of Pb, Bi or Po weren't tested."}, "notes": ["The values leave out spin–orbit coupling.", "The remaining notes are on the crystal's structure and ground state.", "The gap of a halide in r²SCAN is typically 25 to 35% too narrow, by our tests."], "values": {"electron_frohlich_coupling": null, "electron_polaron_binding_meV": null, "electron_polaron_mass_m_e": null, "hole_frohlich_coupling": null, "hole_polaron_binding_meV": null, "hole_polaron_mass_m_e": null, "mean_longitudinal_polar_phonon_meV": null}, "structure": {"cell": {"a": 6.257, "b": 13.48, "c": 6.638}, "sites": [["K", "4c", 0, 0.0616, 0.25], ["K", "4c", 0, 0.7463, 0.25], ["Te", "4c", 0, 0.3943, 0.25], ["O", "4c", 0, 0.2612, 0.25], ["F", "16h", 0.2401, 0.3892, 0.0346]], "relaxed_in": "r²SCAN", "starting_structure": "a calculated one from the Materials Project"}, "ground_state": {"method": "r²SCAN", "program": "dft", "energy_above_hull_meV_per_atom": 9, "magnetic_order": "none"}, "notes_on_the_results": {"notes": ["A vibration at Γ is imaginary, at 57i cm⁻¹, so the crystal would distort. That vibration's kinetic energy is 100% F. The model can't be solved with that vibration. ε∞, which doesn't depend on the vibrations, is 2.31."]}, "run_times": {"this_property": ["r²SCAN DFPT Γ-point phonons, permittivity and Born charges with their ground state (16 atoms, 36 k-points, further k-points of its own for the field's response): 27 s on 16 vCPUs (AMD EPYC).", "r²SCAN single point with band energies, 2 runs (16 atoms, 36 k-points): 11 s (bands at 105 k-points) and 18 s (bands at 98 k-points) on 16 vCPUs.", "r²SCAN single point with band energies, 2 runs (16 atoms, 36 k-points): 10 s (bands at 14 k-points) and 17 s (bands at 11 k-points) on 4 vCPUs.", "Together these used 17 vCPU-minutes."]}}